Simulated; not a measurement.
{"formula": "Cr2(SO4)3", "space_group": "P2_1/c", "property": "altermagnetism and spin splitting", "method": {"name": "r²SCAN+U (U = 1 eV on Cr)", "program": "dft", "known_error": "Its classing of a given order agreed with a second analysis for all 137 antiferromagnets in our tests, so it is as sure as the calculated order and structure."}, "notes": ["These values belong to the calculated collinear order, which may well not be the real one, and another order would have others.", "The remaining notes are on the crystal's structure and ground state.", "In our tests on oxides, the gap in r²SCAN with a U missed measured ones by 0.5 eV on average, and was about as often too wide as too narrow.", "r²SCAN+U can choose the wrong magnetic order, or give one to a crystal that really has none."], "caution": "The crystal's structure or ground state is in some doubt; see the notes after the results.", "values": {"is_altermagnet": false, "largest_spin_moment_within_a_sphere_μB": 2.43, "best_other_order_less_best_altermagnet_meV_per_magnetic_atom": -1.1}, "structure": {"cell": {"a": 8.205, "b": 8.499, "c": 14.015, "beta": 124.85}, "sites": [["Cr", "4e", 0.1313, 0.0335, 0.3839], ["Cr", "4e", 0.3671, 0.0354, 0.1141], ["S", "4e", 0.0366, 0.6171, 0.6457], ["S", "4e", 0.2551, 0.1196, 0.6519], ["S", "4e", 0.4548, 0.7477, 0.9929], ["O", "4e", 0.0343, 0.7249, 0.1881], ["O", "4e", 0.1133, 0.5023, 0.7405], ["O", "4e", 0.1206, 0.0792, 0.686], ["O", "4e", 0.1566, 0.0906, 0.5273], ["O", "4e", 0.1692, 0.0742, 0.9486], ["O", "4e", 0.1678, 0.6145, 0.6051], ["O", "4e", 0.2611, 0.6731, 0.9462], ["O", "4e", 0.2986, 0.2109, 0.1764], ["O", "4e", 0.3865, 0.1318, 0.4409], ["O", "4e", 0.437, 0.023, 0.7185], ["O", "4e", 0.4546, 0.6875, 0.3947], ["O", "4e", 0.4863, 0.628, 0.5747]], "relaxed_in": "r²SCAN+U (U = 1 eV on Cr)", "starting_structure": "a calculated one from the Alexandria database"}, "ground_state": {"method": "r²SCAN+U", "program": "dft", "energy_above_hull_meV_per_atom": 0, "magnetic_order": "antiferromagnetic", "kind_of_order_is_decided_in_this_method": false}, "notes_on_the_results": {"notes": ["In the calculated order, spins are opposed in all of the Cr1–Cr2 pairs at 4.52 Å and in all of the Cr2–Cr2 pairs at 4.83 Å. An element's sites are numbered as they come in the structure. The real crystal's pattern can be another.", "It isn't an altermagnet, since an inversion takes one spin's atoms to the other's, which makes the two spins' bands the same at every k-point. Of the orders that were searched, the best altermagnet lies 1.1 meV per Cr higher. That compares the best order of each sort on the structure and k-points of the search's rougher runs, and so leaves out what each gains by relaxing.", "The remaining notes are on the crystal's structure and ground state.", "The magnetic order is undecided, since the lowest states are too close to rank with confidence.", "The gap depends on the order: in r²SCAN+U and on the same k-points, another state, with a net moment of 6.0 μB per formula unit, has a gap that is 0.20 eV narrower."]}}